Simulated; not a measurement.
{"formula": "Hf2Ni9Al", "space_group": "P4/mmm", "property": "plasma frequency and Fermi velocity", "method": {"name": "r²SCAN", "program": "The DFT code and BoltzTraP2 26.3.1", "known_error": "In our tests on 28 metals, its plasma frequencies missed the measured ones by 13% in the median and were mostly too high, most of all in the magnets Fe and FeSn, at 1.7 and 2.6 times the measured."}, "notes": ["BoltzTraP2 interpolated the bands from 2223 irreducible k-points. The sums over the Fermi surface are at 300 K, without spin–orbit coupling. The plasma frequency is Drude's, unscreened. All electrons are taken to have one mean free path λ, which isn't calculated. Correlations that make electrons heavier are left out.", "These are the figures of the magnetic order that is given, and can change much with that order."], "caution": "The crystal's structure or ground state is in some doubt; see the notes after the results.", "structure": {"cell": {"a": 3.657, "c": 10.796}, "sites": [["Hf", "2g", 0, 0, 0.326], ["Ni", "1c", 0.5, 0.5, 0], ["Ni", "2e", 0, 0.5, 0.5], ["Ni", "2h", 0.5, 0.5, 0.3278], ["Ni", "4i", 0, 0.5, 0.1547], ["Al", "1a", 0, 0, 0]], "relaxed_in": "r²SCAN", "starting_structure": "a calculated one from the Alexandria database"}, "values": {"plasma_frequency_eV": 2.42, "rms_fermi_velocity_1e5_m_per_s": 2.61, "resistivity_times_mean_free_path_1e-16_ohm_m2": 32.7, "lowest_plasma_frequency_eV": 2.17, "highest_plasma_frequency_eV": 2.53, "resistivity_times_mean_free_path_along_best_axis_1e-16_ohm_m2": 29.2, "resistivity_times_mean_free_path_along_worst_axis_1e-16_ohm_m2": 43.2, "spin_polarisation_of_current_percent": 6}, "ground_state": {"method": "r²SCAN", "program": "dft", "energy_above_hull_meV_per_atom": 11, "magnetic_order": "ferromagnetic", "kind_of_order_is_decided_in_this_method": false}, "notes_on_the_results": {"notes": ["The plasma frequency is 2.53 eV in the ab plane and 2.17 along c, with a root mean square of 2.42.", "The resistivity times λ is 29.2 × 10⁻¹⁶ Ω m² in the ab plane and 43.2 along c, with a harmonic mean of 32.7.", "The mean plasma frequency is 1.76 eV for the majority spin and 1.65 eV for the minority spin, which add in squares. In these sums the two spins have 0.04 and 0.36 states per eV and atom, with root-mean-square velocities of 6.04 and 1.88 × 10⁵ m/s. With one relaxation time, the current's spin polarisation is 6%, in favour of the majority spin.", "The remaining notes are on the crystal's structure and ground state.", "The magnetic order is undecided, since the lowest states are too close to rank with confidence. DFT often gives a metal weak moments that the real one lacks, so this one's may not be real."]}, "run_times": {"this_property": ["r²SCAN single point with band energies, 16 runs (12 atoms, 784 k-points, spin-polarised): from 23 s (bands at 60 k-points) to 56 s (bands at 371 k-points) on 16 vCPUs (AMD EPYC), summing to 11 min.", "BoltzTraP2, band interpolation and Boltzmann transport, 5 runs (12 atoms, 20 bands): from 5 s (60 irreducible k-points) to 46 s (2,223 irreducible k-points) on 4 vCPUs (AMD EPYC), summing to 87 s.", "Together these used 3.1 vCPU-hours."]}}